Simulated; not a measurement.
{"material": "amorphous SiO₂/largely crystalline HfO₂ with an oxide layer of 50% In and 50% La, at 10.9×10¹⁴ cations/cm²", "family": "thinner and thicker dipole layers between amorphous silica and largely crystalline hafnia", "design": {"dopant": "In", "codopant": "La", "share": 50, "cations": 12}, "added_cations_1e14_per_cm2": {"In": 5.44, "La": 5.44}, "method": "Learned potentials made this structure. NEP89 quenched the two films, and PET-MAD relaxed them, and then, with every mass set to 25 u, melted the middle of the stack at 5000 K, held it at 3200 K for 4.5 ps, cooled it to 1400 K in 9 ps and then to 100 K, and relaxed it. r²SCAN at 500 eV (PAW, Γ point, dipole correction) then relaxed it for up to 12 steps, towards 0.12 eV/Å. Atoms tagged 0 stayed where the potentials put them, and those tagged 2 moved as one body. The undoped stacks' and crystalline oxides' values were calculated beforehand in the DFT code, with the same PAW files. A threshold shift is the vacuum step of a blank, which is the same stack with a layer of HfO₂, less this stack's. The blank's layer has as many cations as this one. What HSE06 adds to the blank is taken from a blank with eight. No cell was tested for whether bonds still join the silica to the hafnia.", "check_against_measurements": "At this dose the method failed its check. With La, Al and Y, mean shifts from the blank were 0.37 V off, where predicting no shift gives 0.29, though the three came out in the measured order. From the stack with no layer, which wasn't the check's zero, they were 0.20 V off. The measured values were interpolated or scaled from other doses, and the other elements and quantities are unchecked at this one. No measured shift was compared for In. Measured with La alone, in other stacks: −55 mV for each 10¹⁴/cm² (Suarez-Segovia et al., IEEE Electron Device Letters), and −0.35 V from a cap of unknown dose (Sato et al., VLSI Symposium 2008).", "limits": "There is no silicon channel, gate metal or fixed charge, and the layer was put at the interface by hand. The potentials have no explicit long-range electrostatics. PET-MAD's energies favour large dipoles more than r²SCAN's do, so it probably exaggerates differences between layers. The slab's free faces can set its gap. The melt's height is fixed by an assumed volume for each oxide, which the added thickness mostly repeats.", "note": "This is one small glass. Its step scatters from glass to glass by 0.6 to 1.2 V, depending on the layer, so only the mean of many is a prediction. A state's shares are as the DFT code divides it among the atoms, and another division would give other shares.", "zero_of_the_shifts": "The blank only adds HfO₂ to HfO₂, which should shift nothing, yet its vacuum step lies 0.41 ± 0.05 V from that of the stack with no layer, for an unknown cause. So the zero of these shifts is unsure by about that much, and those from the blank were mostly more negative than the measured ones.", "threshold_shift_of_all_cells_V": {"mean": -0.712, "standard_error": 0.066, "cells": 126, "mean_from_the_stack_with_no_layer": -0.309}, "r2SCAN": {"vacuum_step_hafnia_less_silica_eV": -1.252, "slab_gap_eV": 3.237, "highest_filled_state_shares": {"O": 0.94, "Si": 0.0, "Hf": 0.03, "In": 0.01, "La": 0.01}, "lowest_empty_state_shares": {"O": 0.56, "Si": 0.02, "Hf": 0.05, "In": 0.32, "La": 0.06}, "threshold_shift_V": -0.739, "largest_force_left_eV_per_angstrom": 0.09, "dopants": {"In": {"effective_coordination_number": 5.11, "oxygen_bond_angstrom": 2.157, "share_of_its_oxygens_on_Si": 0.21, "share_of_its_oxygens_on_Hf": 0.71}, "La": {"effective_coordination_number": 5.58, "oxygen_bond_angstrom": 2.427, "share_of_its_oxygens_on_Si": 0.52, "share_of_its_oxygens_on_Hf": 0.45}}, "Si_O_Si_bridges": 41, "oxygens_on_one_Si": 14, "O_O_bonds": 0}, "structure_from_the_learned_potentials": {"cell_angstrom": [10.5, 10.5, 31.0], "elements": "O O Si O Si Si Si O O O O Si O O O O O O O Si O Si O Si O Si Si O O Si O Si O O O O O Si O O Si O Si Si O O Si O O O O Si Si O O O Si O Si O O O O O O O O Si O Si Si O Hf O O Hf O Hf O O Hf O Hf O O O O O Hf Hf O O Hf O O O O Hf O O Hf O O O O O O O Hf Hf O O O O Hf O Hf O Hf Hf O O Hf Hf Hf O O Hf O O Hf O Hf O O O O Hf O Hf O O O O In O O O O In O O In La La O O O O La O O O In O O La O O In O La La In", "tags": "011100011011011010010101011011011011110001000101111110110001100010011101221111111222212112211211212112111122122121222221122211212222211122112121111111111111111111111111111111", "positions_angstrom": [[1.367, 3.552, 9.066], [1.118, 5.381, 11.052], [6.897, 4.863, 9.633], [5.311, 4.146, 16.221], [2.68, 0.043, 7.271], [1.785, 3.06, 7.57], [7.221, 2.867, 5.955], [0.696, 6.162, 13.729], [8.925, 8.751, 10.924], [1.906, 1.447, 7.503], [6.32, 9.149, 11.442], [4.744, 9.135, 11.897], [5.672, 4.278, 8.658], [1.934, 1.339, 13.336], [4.72, 8.262, 13.302], [3.459, 10.0, 8.617], [4.737, 5.823, 14.244], [0.466, 3.497, 6.645], [2.461, 7.602, 8.596], [3.578, 1.099, 13.34], [6.526, 1.433, 5.554], [9.289, 2.939, 16.014], [8.234, 2.994, 7.307], [7.63, 9.703, 10.605], [9.153, 5.465, 6.577], [8.646, 5.27, 14.063], [8.223, 1.094, 12.798], [6.089, 9.77, 6.788], [8.066, 0.619, 11.234], [3.712, 7.095, 13.975], [8.081, 5.749, 8.895], [0.047, 9.01, 10.886], [2.642, 3.343, 11.332], [5.876, 3.805, 6.168], [4.485, 2.439, 13.339], [0.763, 7.796, 11.653], [6.041, 5.51, 10.829], [1.259, 3.788, 10.669], [10.291, 7.312, 7.89], [7.688, 7.738, 7.365], [4.943, 3.433, 7.478], [9.705, 0.873, 13.463], [8.811, 6.591, 7.698], [9.366, 3.856, 6.425], [3.839, 0.305, 6.123], [3.858, 8.412, 10.756], [5.399, 0.698, 6.52], [4.085, 0.078, 12.166], [10.316, 3.179, 11.202], [7.098, 4.879, 14.479], [2.948, 6.485, 12.622], [1.306, 6.41, 12.271], [8.812, 3.668, 11.603], [5.242, 8.067, 8.578], [7.828, 3.698, 10.324], [3.868, 0.446, 14.805], [3.756, 8.474, 9.149], [8.5, 3.417, 5.035], [6.584, 8.789, 7.955], [7.115, 0.384, 13.699], [10.302, 1.652, 16.23], [1.533, 9.385, 6.974], [3.312, 3.668, 7.268], [7.314, 9.8, 9.004], [8.799, 6.816, 14.5], [0.505, 9.265, 9.367], [5.182, 1.82, 7.71], [0.691, 0.264, 13.199], [8.074, 2.696, 12.695], [5.865, 5.422, 15.434], [1.046, 8.33, 8.153], [0.584, 10.314, 11.655], [8.411, 9.658, 24.43], [4.913, 0.593, 25.958], [8.449, 9.053, 18.128], [1.406, 10.313, 20.057], [0.074, 1.414, 20.67], [4.892, 5.498, 20.433], [8.453, 9.376, 22.335], [1.371, 9.398, 22.172], [9.934, 2.873, 21.906], [10.158, 5.526, 24.149], [1.406, 4.406, 24.434], [3.161, 0.27, 24.146], [3.159, 5.517, 24.14], [10.117, 9.171, 20.208], [10.161, 0.275, 24.138], [8.433, 4.239, 22.345], [10.044, 7.869, 18.444], [6.66, 6.993, 25.531], [1.408, 0.592, 25.959], [1.1, 9.639, 14.281], [10.464, 2.516, 18.802], [1.406, 3.034, 25.909], [1.183, 9.099, 18.164], [1.38, 6.795, 22.158], [4.905, 3.035, 25.912], [8.328, 5.606, 20.224], [3.158, 2.991, 23.952], [4.921, 4.204, 22.317], [6.667, 3.051, 21.863], [8.407, 5.845, 25.965], [4.263, 1.696, 17.563], [3.626, 3.796, 20.145], [1.468, 4.258, 18.659], [1.421, 3.751, 22.095], [10.159, 8.248, 23.952], [6.659, 8.247, 23.948], [6.567, 8.211, 21.783], [10.16, 6.996, 25.537], [4.91, 5.844, 25.954], [4.905, 6.883, 21.969], [10.161, 2.999, 23.951], [8.393, 6.912, 21.744], [3.16, 6.99, 25.527], [3.16, 8.243, 23.944], [10.161, 1.742, 25.532], [6.661, 0.274, 24.141], [6.66, 1.74, 25.536], [3.415, 2.689, 21.774], [6.732, 9.587, 20.275], [8.411, 0.592, 25.958], [1.41, 9.657, 24.43], [3.16, 1.74, 25.537], [10.214, 7.942, 21.888], [8.201, 1.75, 21.691], [8.409, 8.287, 25.904], [3.144, 8.002, 21.825], [4.909, 8.285, 25.902], [8.412, 3.034, 25.906], [4.909, 4.402, 24.434], [6.66, 5.522, 24.142], [8.41, 4.409, 24.436], [6.708, 4.291, 20.264], [6.774, 10.212, 16.303], [8.436, 6.448, 18.398], [1.412, 8.286, 25.903], [4.911, 9.656, 24.43], [3.052, 9.103, 20.058], [8.599, 0.167, 16.826], [1.412, 5.844, 25.96], [9.26, 9.236, 15.597], [6.655, 2.995, 23.955], [9.759, 3.943, 20.178], [3.704, 3.716, 17.875], [9.568, 4.109, 14.886], [2.878, 7.493, 15.26], [6.234, 6.855, 16.125], [10.362, 6.628, 20.052], [0.266, 7.829, 14.934], [4.977, 8.797, 18.088], [7.909, 2.151, 16.028], [8.532, 0.085, 20.494], [2.101, 0.921, 16.295], [4.491, 4.404, 12.061], [6.482, 6.865, 20.053], [2.278, 3.4, 16.245], [9.613, 3.805, 17.362], [4.858, 9.362, 22.284], [3.182, 7.556, 17.936], [2.78, 1.086, 20.882], [8.864, 5.058, 12.464], [5.251, 1.763, 21.391], [1.455, 5.253, 20.551], [3.07, 6.553, 20.253], [1.46, 1.234, 18.523], [5.677, 1.823, 15.522], [0.505, 6.831, 16.836], [4.512, 5.604, 18.376], [6.718, 7.714, 18.096], [8.881, 1.205, 18.636], [4.799, 0.2, 19.614], [7.176, 8.667, 14.595], [0.892, 4.834, 16.656]]}, "structure_after_r2SCAN": {"cell_angstrom": [10.5, 10.5, 31.0], "elements": "O O Si O Si Si Si O O O O Si O O O O O O O Si O Si O Si O Si Si O O Si O Si O O O O O Si O O Si O Si Si O O Si O O O O Si Si O O O Si O Si O O O O O O O O Si O Si Si O Hf O O Hf O Hf O O Hf O Hf O O O O O Hf Hf O O Hf O O O O Hf O O Hf O O O O O O O Hf Hf O O O O Hf O Hf O Hf Hf O O Hf Hf Hf O O Hf O O Hf O Hf O O O O Hf O Hf O O O O In O O O O In O O In La La O O O O La O O O In O O La O O In O La La In", "tags": "011100011011011010010101011011011011110001000101111110110001100010011101221111111222212112211211212112111122122121222221122211212222211122112121111111111111111111111111111111", "positions_angstrom": [[1.367, 3.552, 9.066], [1.149, 5.417, 11.041], [6.892, 4.876, 9.625], [5.38, 4.255, 16.151], [2.68, 0.043, 7.271], [1.785, 3.06, 7.57], [7.221, 2.867, 5.955], [0.739, 6.193, 13.741], [8.924, 8.804, 10.946], [1.906, 1.447, 7.503], [6.328, 9.216, 11.436], [4.749, 9.203, 11.861], [5.672, 4.278, 8.658], [1.957, 1.421, 13.266], [4.718, 8.349, 13.269], [3.459, 10.0, 8.617], [4.76, 5.899, 14.176], [0.466, 3.497, 6.645], [2.461, 7.602, 8.596], [3.597, 1.165, 13.268], [6.526, 1.433, 5.554], [9.314, 3.08, 15.837], [8.234, 2.994, 7.307], [7.641, 9.759, 10.598], [9.153, 5.465, 6.577], [8.655, 5.394, 13.916], [8.242, 1.183, 12.735], [6.089, 9.77, 6.788], [8.084, 0.692, 11.175], [3.736, 7.162, 13.925], [8.081, 5.749, 8.895], [0.048, 9.043, 10.888], [2.644, 3.359, 11.316], [5.876, 3.805, 6.168], [4.523, 2.492, 13.271], [0.733, 7.826, 11.678], [6.055, 5.556, 10.808], [1.269, 3.819, 10.662], [10.291, 7.312, 7.89], [7.688, 7.738, 7.365], [4.943, 3.433, 7.478], [9.73, 0.96, 13.382], [8.811, 6.591, 7.698], [9.366, 3.856, 6.425], [3.839, 0.305, 6.123], [3.864, 8.437, 10.75], [5.399, 0.698, 6.52], [4.082, 0.148, 12.082], [10.318, 3.227, 11.173], [7.125, 5.003, 14.371], [2.956, 6.559, 12.586], [1.32, 6.442, 12.267], [8.815, 3.731, 11.541], [5.242, 8.067, 8.578], [7.816, 3.693, 10.274], [3.89, 0.502, 14.723], [3.756, 8.474, 9.149], [8.5, 3.417, 5.035], [6.584, 8.789, 7.955], [7.128, 0.476, 13.622], [10.331, 1.802, 16.077], [1.533, 9.385, 6.974], [3.312, 3.668, 7.268], [7.314, 9.8, 9.004], [8.81, 6.951, 14.312], [0.505, 9.265, 9.367], [5.182, 1.82, 7.71], [0.715, 0.349, 13.133], [8.095, 2.784, 12.656], [5.91, 5.53, 15.352], [1.046, 8.33, 8.153], [0.614, 10.36, 11.603], [8.392, 9.862, 24.252], [4.894, 0.797, 25.78], [8.477, 9.246, 17.994], [1.387, 10.51, 19.909], [0.06, 1.602, 20.519], [4.882, 5.682, 20.268], [8.436, 9.58, 22.158], [1.35, 9.596, 22.013], [9.913, 3.07, 21.729], [10.14, 5.729, 23.971], [1.388, 4.61, 24.256], [3.142, 0.474, 23.968], [3.141, 5.721, 23.962], [10.12, 9.342, 20.046], [10.142, 0.479, 23.96], [8.412, 4.438, 22.166], [10.049, 8.04, 18.283], [6.642, 7.197, 25.353], [1.39, 0.796, 25.781], [1.126, 9.728, 14.214], [10.468, 2.721, 18.633], [1.388, 3.238, 25.731], [1.16, 9.316, 17.971], [1.37, 6.985, 21.996], [4.887, 3.239, 25.735], [8.313, 5.79, 20.053], [3.14, 3.195, 23.774], [4.908, 4.41, 22.136], [6.654, 3.245, 21.689], [8.389, 6.049, 25.787], [4.248, 1.834, 17.454], [3.584, 3.986, 19.981], [1.445, 4.424, 18.456], [1.398, 3.958, 21.926], [10.141, 8.452, 23.774], [6.641, 8.45, 23.77], [6.554, 8.397, 21.612], [10.142, 7.199, 25.359], [4.892, 6.048, 25.776], [4.89, 7.078, 21.807], [10.142, 3.203, 23.773], [8.378, 7.109, 21.565], [3.142, 7.194, 25.349], [3.142, 8.447, 23.766], [10.143, 1.946, 25.354], [6.643, 0.478, 23.963], [6.642, 1.944, 25.358], [3.397, 2.884, 21.613], [6.73, 9.745, 20.084], [8.393, 0.796, 25.78], [1.391, 9.861, 24.252], [3.142, 1.944, 25.359], [10.207, 8.122, 21.726], [8.178, 1.949, 21.488], [8.391, 8.491, 25.726], [3.129, 8.188, 21.659], [4.891, 8.489, 25.724], [8.394, 3.238, 25.728], [4.891, 4.606, 24.256], [6.642, 5.725, 23.964], [8.392, 4.613, 24.258], [6.695, 4.469, 20.081], [6.793, 10.353, 16.215], [8.422, 6.648, 18.24], [1.394, 8.489, 25.725], [4.893, 9.86, 24.252], [3.016, 9.286, 19.894], [8.631, 0.327, 16.663], [1.394, 6.048, 25.782], [9.243, 9.355, 15.458], [6.636, 3.199, 23.777], [9.743, 4.13, 19.999], [3.676, 3.872, 17.726], [9.596, 4.236, 14.701], [2.917, 7.565, 15.211], [6.264, 6.977, 16.015], [10.359, 6.796, 19.89], [0.228, 7.948, 14.819], [4.945, 8.974, 17.929], [7.941, 2.282, 15.84], [8.524, 0.266, 20.305], [2.114, 1.044, 16.198], [4.478, 4.453, 12.028], [6.463, 7.041, 19.892], [2.31, 3.552, 16.052], [9.619, 3.972, 17.168], [4.844, 9.566, 22.091], [3.161, 7.722, 17.772], [2.753, 1.278, 20.752], [8.857, 5.167, 12.317], [5.228, 1.973, 21.222], [1.452, 5.429, 20.35], [3.059, 6.738, 20.107], [1.473, 1.446, 18.393], [5.685, 1.93, 15.454], [0.506, 6.977, 16.715], [4.474, 5.77, 18.218], [6.717, 7.955, 17.972], [8.894, 1.385, 18.461], [4.766, 0.374, 19.505], [7.141, 8.766, 14.507], [0.913, 4.991, 16.412]]}, "run_times": ["melt and quench of 2 cells with the learned potential PET-MAD, 64 runs (174 atoms): 2,218 to 4,965 s each on 4 vCPUs (AMD EPYC, Intel Xeon).", "r²SCAN relaxation, 128 runs (174 atoms): 149 to 1,180 s each on 16 vCPUs (AMD EPYC, Intel Xeon).", "HSE06 single point, 4 runs (174 atoms): 470 to 795 s each on 16 vCPUs (AMD EPYC, Intel Xeon)."]}